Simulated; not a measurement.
{"material": "amorphous Ni₆₈Si₂₇W₅", "family": "amorphous metals", "design": {"base": "Ni", "second": "W", "second_percent": 5, "third": "Si", "third_percent": 27, "fourth": null, "fourth_percent": 0}, "nominal_atomic_percent": {"Ni": 68.0, "Si": 27.0, "W": 5.0}, "method": "The learned potential PET-MAD-S 1.6 cooled 6 melts of about 100 atoms (starting temperature 1800 to 1900 K) at 20 to 63 K/ps, with its pressure corrected to DFT's, to 45% of their starting temperature, and then to 300 K in a few ps. r²SCAN then relaxed each glass's atoms and volume at 0 K. So fast a quench leaves more disorder than a real glass has, and the composition may really crystallise or unmix. VASP then calculated the cells in r²SCAN at one k-point, without spin. A cell counts as relaxed if no force is over 0.15 eV/Å. For the moduli, our DFT code relaxed the atoms of each cell further, to a tolerance of 0.01 eV/Å, in r²SCAN at one k-point, at VASP's volume and with spin treated as in VASP. In the cells that gave moduli, atoms moved by up to 0.71 Å, so some of the moduli are of a slightly different structure from the other values'. Our DFT code then relaxed the atoms again under each of six strains, at ±1%. A cell gives no moduli if an atom then moves by over 0.15 Å. The cells that stay elastic may be stiffer than the others. A standard error from two or three cells can be far too small. One k-point is coarse for a metal, so a finer mesh could move the moduli either way. The moduli are Voigt's averages, an upper bound. Neighbours are counted within the mean of their solid-angle shells, and their means are over the atoms. The mean bond length averages each kind of bond's median. The formation energy is from the elements' crystals and molecules, whose runs had their own cutoff and k-meshes, with no correction.", "check_against_measurements": {"summary": "Against measurements on amorphous metals, this method's mean error, and its root-mean-square error in a change, were: density 3% high and 9% (31 cases); Young's modulus 9% low and 17% (58 cases, and 2 with no value). Over amorphous materials of all sorts, they were 1% high and 2% for 50 bond lengths, and 1% high and 13% for 53 coordination numbers. No formation energy or thermal conductivity was compared. Magnetisations were compared almost only for alloys rich in Fe, Co and Ni. The spins start parallel, so a dilute alloy can keep a moment here and really be no ferromagnet, as Co₄₅Y₅₅ did, with 0.12 T. Moduli for which DFT relaxed the atoms under strain, as here, weren't compared with measurements. In those that were, a learned potential proposed how the atoms shift, which relaxes them less fully, and so gives stiffer values. So this record's method is probably further below measured moduli, on average, than that comparison shows.", "properties": {"density": {"bar": "missed, with an error in a change of 9%, against a bar of 5.5% and 80% for predicting no change", "least_change_taken_as_resolved": "10%"}, "Young's modulus": {"bar": "unchecked", "least_change_taken_as_resolved": "22%"}}}, "caution": "Some of these results are doubtful; see the notes after them.", "density_g_per_cm3": {"mean": 8.437, "standard_error": 0.008, "cells": 6}, "youngs_modulus_gpa": {"mean": 141.039, "standard_error": 8.764, "cells": 3}, "mean_coordination": {"mean": 11.867, "standard_error": 0.042, "cells": 6}, "mean_bond_length_angstrom": {"mean": 2.487, "standard_error": 0.003, "cells": 6}, "formation_energy_ev_per_atom": {"mean": -0.31, "standard_error": 0.003, "cells": 6}, "reuss_lower_bound_on_youngs_modulus_gpa": 124.86, "neighbours": {"Ni": {"Ni": {"number": 7.922, "median_distance_angstrom": 2.56}, "Si": {"number": 3.645, "median_distance_angstrom": 2.351}, "W": {"number": 0.694, "median_distance_angstrom": 2.647}}, "Si": {"Ni": {"number": 9.179, "median_distance_angstrom": 2.351}, "Si": {"number": 0.704, "median_distance_angstrom": 2.753}, "W": {"number": 0.63, "median_distance_angstrom": 2.687}}, "W": {"Ni": {"number": 9.433, "median_distance_angstrom": 2.647}, "Si": {"number": 3.4, "median_distance_angstrom": 2.687}, "W": {"number": 1.0, "median_distance_angstrom": 2.769}}}, "notes_on_the_results": {"remarks": ["3 of the 6 melts showed Bragg peaks at first, and ended amorphous only when cooled again, faster.", "Cell 1 gave no elastic constants. An atom moved by over 0.15 Å under a strain of 1%, which doesn't count as elastic.", "Cell 2 gave no elastic constants. An atom moved by over 0.15 Å under a strain of 1%, which doesn't count as elastic.", "Cell 5 gave no elastic constants. An atom moved by over 0.15 Å under a strain of 1%, which doesn't count as elastic.", "For Si–Si, over half of the pairs counted lie more than 0.4 Å beyond the sum of their covalent radii, so the figures may take in near contacts as well as bonds."]}, "run_times": ["tight r²SCAN relaxation in our DFT code, 6 runs (100 atoms): 25 to 58 s each on 16 vCPUs (AMD EPYC, Intel Xeon).", "r²SCAN relaxations in our DFT code at a strain of each sign, 28 runs (100 atoms): 34 to 119 s each on 16 vCPUs (AMD EPYC, Intel Xeon)."]}